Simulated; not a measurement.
{"formula": "Ca2AuGe3", "space_group": "Fmmm", "property": "Bader charges", "method": {"name": "r²SCAN, with Bader's analysis of the density", "program": "our DFT code", "known_error": "In our tests on over 100 crystals, our DFT code's and VASP's mean charges of an element differed by 0.01 e in the median, and by about 0.3 e at most, in perchlorates, where our DFT code's match a calculation with all the electrons."}, "notes": ["A Bader charge is not an oxidation state: in a salt it's usually smaller, and in an alloy it also counts how the atoms share the space.", "Our own script averages the atoms' charges, and gives any maximum of the density on a bond between two like atoms of a non-metal or metalloid to those atoms.", "Electrons between the atoms, as in an electride, count as an atom's unless the density has a maximum there.", "The values leave out spin–orbit coupling."], "values": {"mean_charges_e": {"Ca": 1.43, "Au": -1.11, "Ge": -0.59}, "mean_basin_volumes_Å3": {"Ca": 14.6, "Au": 29.8, "Ge": 25.6}}, "structure": {"cell": {"a": 8.482, "b": 8.706, "c": 14.692}, "sites": [["Ca", "8f", 0.25, 0.25, 0.25], ["Ca", "8h", 0, 0.2491, 0], ["Au", "8i", 0, 0, 0.3334], ["Ge", "8i", 0, 0, 0.1649], ["Ge", "16n", 0.2479, 0, 0.0823]], "relaxed_in": "r²SCAN", "starting_structure": "a calculated one from the Alexandria database"}, "ground_state": {"method": "r²SCAN", "program": "our DFT code", "energy_above_hull_meV_per_atom": 4, "magnetic_order": "none"}, "run_times": {"this_property": ["Our DFT code, r²SCAN single point with Bader charges (12 atoms, 360 k-points): 19 s on 16 vCPUs (AMD EPYC)."]}}